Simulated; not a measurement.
{"formula": "Sc4In", "space_group": "I4/m", "property": "a calculation that gave no result", "of": {"calculation": "magnetocrystalline anisotropy", "settings": {"functional": "r2SCAN", "self-consistent": false}}, "method": {"name": "magnetocrystalline anisotropy, for the crystal as relaxed in r²SCAN", "program": "dft"}, "notes": ["The remaining notes are on the crystal's structure and ground state.", "r²SCAN can give a metal moments that are too large, or that the real one lacks, and can choose the wrong order."], "structure": {"cell": {"a": 7.25, "c": 4.502}, "sites": [["Sc", "8h", 0.1999, 0.3928, 0], ["In", "2a", 0, 0, 0]], "relaxed_in": "r²SCAN", "starting_structure": "a calculated one from the Alexandria database"}, "ground_state": {"method": "r²SCAN", "program": "dft", "energy_above_hull_meV_per_atom": 84, "magnetic_order": "ferromagnetic"}, "notes_on_the_results": {"notes": ["The anisotropy is not settled, since the spins' response to spin–orbit coupling could not be solved."]}, "run_times": {"this_calculation": ["r²SCAN single point with force-theorem magnetic anisotropy, stopped by an error (5 atoms, 375 k-points, spin-polarised): 15 s on 16 vCPUs (AMD EPYC)."]}}